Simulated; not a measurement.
{"formula": "C13H12MnN8", "space_group": "P-1", "property": "surface energy and band edges", "of": {"face": "(-1 1 1)", "terminations": ["HN (out of H3N2), with C (out of CN) at 0.78 Å, H at 0.87 Å, HN at 0.99 Å, C at 1.22 Å, C at 1.31 Å, 2 H (out of H3N2) at 1.50 Å, C2H2N at 2.08 Å, 3 C (out of C3N) at 2.28 Å and MnC3H3N at 2.61 Å beneath it as cut", "N (out of C3N), with HN2 (out of H3N2) at 0.88 Å, N (out of CN) at 1.58 Å, CN at 1.70 Å, H at 1.78 Å, HN at 1.91 Å, C at 2.14 Å, C at 2.22 Å, H2N (out of H3N2) at 2.43 Å and C2H2N at 3.00 Å beneath it as cut"]}, "method": {"name": "r²SCAN+rVV10 on a slab", "program": "dft"}, "notes": ["The cut isn't flat, but goes round some atoms.", "The cut breaks 1.5 Mn–N (2.15 to 2.16 Å) bonds per nm², for the two new faces together.", "The slab's two sides differ, so its energy and stress are their means, and any pair of numbers is in the order of the terminations.", "The slab is bare and stoichiometric. A learned potential (PET-OMat) chose its cut.", "The remaining notes are on the crystal's structure and ground state.", "r²SCAN makes azides too stable beside N₂. So an azide can seem stable though the real one would release energy by giving off N₂.", "Without a U, the gap in r²SCAN+rVV10 of a compound with moments on an open d shell can be several times too narrow.", "r²SCAN+rVV10 can choose the wrong magnetic order, or give one to a crystal that really has none."], "caution": "Some of these results are doubtful; see the notes after them.", "structure": {"cell": {"a": 7.169, "b": 9.888, "c": 10.037, "alpha": 99.16, "beta": 89.65, "gamma": 104.86}, "sites": [["Mn", "2i", 0.2184, 0.1215, 0.4778], ["C", "2i", -0.0653, 0.6551, 0.8633], ["C", "2i", 0.045, 0.2454, 0.2247], ["C", "2i", 0.0705, 0.8921, 0.8145], ["C", "2i", 0.0325, 0.6953, 0.9879], ["C", "2i", 0.1758, 0.4064, 0.4157], ["C", "2i", 0.175, 0.9309, 0.9373], ["C", "2i", 0.153, 0.8313, 0.0242], ["C", "2i", 0.2683, 0.4452, 0.5494], ["C", "2i", 0.3071, 0.0766, 0.9748], ["C", "2i", 0.2979, 0.5832, 0.6184], ["C", "2i", 0.3965, 0.374, 0.7274], ["C", "2i", 0.3758, 0.615, 0.7493], ["C", "2i", 0.4251, 0.5084, 0.8044], ["N", "2i", 0.0525, 0.8984, 0.4145], ["N", "2i", 0.1117, 0.8004, 0.3633], ["N", "2i", 0.136, 0.2774, 0.354], ["N", "2i", 0.1671, 0.705, 0.3138], ["N", "2i", 0.3187, 0.3421, 0.6026], ["N", "2i", 0.3791, 0.063, 0.6303], ["N", "2i", 0.4271, 0.0862, 0.33], ["N", "2i", 0.4755, 0.9881, 0.6481], ["H", "2i", 0.1581, 0.451, 0.1647], ["H", "2i", 0.0813, 0.9684, 0.7465], ["H", "2i", 0.0144, 0.6213, 0.0589], ["H", "2i", 0.1385, 0.4911, 0.3728], ["H", "2i", 0.2395, 0.1568, 0.9495], ["H", "2i", 0.2276, 0.8614, 0.1223], ["H", "2i", 0.2601, 0.663, 0.5693], ["H", "2i", 0.3454, 0.0993, 0.0825], ["H", "2i", 0.4404, 0.0856, 0.9193], ["H", "2i", 0.5118, 0.4706, 0.0943], ["H", "2i", 0.4369, 0.2885, 0.7655], ["H", "2i", 0.3983, 0.7211, 0.8056]], "relaxed_in": "r²SCAN+rVV10", "starting_structure": "a measured one from the Crystallography Open Database", "slab": {"atoms": 272, "thickness_A": 20.8, "surface_cell": {"a": 10.62, "b": 12.37, "gamma": 82.2}}}, "values": {"mean_surface_energy_J_per_m2": null, "ionisation_energy_eV": null, "electron_affinity_eV": null}, "ground_state": {"method": "r²SCAN+rVV10", "program": "dft", "energy_above_hull_meV_per_atom": 265, "magnetic_order": "antiferromagnetic"}, "notes_on_the_results": {"notes": ["As cut, the slab has an electric field inside, from a polar cut or from charge that passes between its sides, and it wasn't relaxed. Another termination of this face needn't have one. Such a field tilts a slab's levels, and makes its energy depend on its thickness. So its figures are unreliable, and none is given as a value.", "The remaining notes are on the crystal's structure and ground state.", "The crystal's relaxation moved far from the starting structure.", "Its volume ends 8% smaller than in the measured structure from which it began. The calculation leaves out thermal and zero-point expansion."], "on_the_method": {"known_error": "None applies, since it gives no value."}}, "run_times": {"this_property": ["The learned potential PET-OMat, first guess at the structure, which DFT may not use (136 atoms): 58 s on 4 vCPUs (AMD EPYC).", "The learned potential PET-OMat, screening and relaxations of candidate slabs, 2 runs: 10 s (at most 96 atoms) and 14 min (at most 200 atoms, 2 faces) on 16 vCPUs.", "r²SCAN+rVV10 single point, 3 runs (spin-polarised): from 1.9 min (136 atoms, 36 k-points) to 16 min (272 atoms, 9 k-points, cell with vacuum) on 16 vCPUs (Intel Xeon), summing to 30 min.", "r²SCAN+rVV10 single point (272 atoms, 30 k-points, spin-polarised, cell with vacuum): 15 min on 32 vCPUs (Intel Xeon).", "r²SCAN+rVV10 single point with band energies, 2 runs (136 atoms, bands at 1 k-point, spin-polarised): 51 s (18 k-points) and 57 s (8 k-points) on 16 vCPUs (Intel Xeon).", "HSE06 single point with band energies (136 atoms, 8 k-points, bands at 2 k-points, spin-polarised): 3.4 min on 32 vCPUs (AMD EPYC).", "Together these used 22 vCPU-hours."]}}